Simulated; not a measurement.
{"material": "P6₃/mmc Zr(0001) on P4/nmm ZrSiSe(001)", "family": "joints between two conductors", "design": {"substrate": "ZrSiSe", "film": "Zr", "fit": 1}, "method": "One abrupt interface between two stoichiometric slabs in vacuum, at 0 K, with the film strained to the substrate. Indices are on the axes of each space group's standard setting. Each crystal was relaxed beforehand in r²SCAN+rVV10 in VASP. The learned potential PET-MAD ranked its faces and endings, and with D3 chose the arrangement, and but for magnetic metals and some other magnets set the film's thinning and inner displacements and each slab's far face, which DFT holds as they are. r²SCAN+rVV10 in our DFT code (PAW, 480 eV, dipole correction) relaxed up to 6 Å on each side of the interface, and the same atoms of each slab alone, for up to three pairs of endings. The values are those of the pair with the highest work of separation less the cost of its two cuts, which is the potential's less what the bare slabs gain in DFT.", "check_against_measurements": {"summary": "The works were compared with published values for 30 pairs. The 6 pairs of solid elements, whose values rest on estimated surface energies, were 0.27 J/m² off (root mean square), but the 24 of a metal on a carbide, nitride or boride, mostly measured as liquid drops and then raised by 28% (the median by which the solid metals' calculated surface energies exceed their liquids' measured surface tensions), were 1.3 J/m² too high on average, and their differences hardly beat predicting none (1.15 against 1.26 J/m²). The work functions of 41 faces, nearly all of elements, were 0.31 eV off, and 0.11 eV too low on average. Works between other compounds, and the distance, are unchecked. About a fifth of the library was added after this comparison: most of its magnets, ordered alloys and semimetals, every crystal of over 24 atoms, and those with Pr, Nd or a noble gas.", "properties": {"work of separation": {"bar": "missed, with an error in a change of 1.18 J/m², against a bar of 0.45 and 1.44 for predicting no change", "least_change_taken_as_resolved": "1.45 J/m²"}, "contact potential": {"bar": "missed, with an error in a change of 0.41 eV, against a bar of 0.30 and 0.82 for predicting no change", "least_change_taken_as_resolved": "0.45 eV"}}}, "warnings": ["Nothing tests how far the two crystals would react in time, or whether this interface could be grown. Other faces, endings or oxygen contents can give very different values."], "caution": "Some of these results are doubtful; see the notes after them.", "substrate": {"formula": "ZrSiSe", "space_group": "P4/nmm", "lattice_lengths_A": [3.61, 3.61, 8.538], "face": "(001)", "cells_in_the_ending": 1, "outer_planes_before_relaxing": "Se, Zr at 1.0 Å", "on_the_relaxed_bare_face": "each element's outermost atom lies at a depth of 0.0 Å for Se, 1.1 Å for Zr and 3.3 Å for Si", "bare_work_function_eV": 4.91}, "film": {"formula": "Zr", "space_group": "P6_3/mmc", "lattice_lengths_A": [3.236, 3.236, 5.14], "face": "(0001)", "cells_in_the_ending": 1, "outer_planes_before_relaxing": "Zr, Zr at 2.6 Å", "note": "The lattice lengths are the unstrained crystal's, and the bare levels the strained film's.", "bare_work_function_eV": 4.38}, "fit": "16 cells of Zr(0001) on 11 of ZrSiSe(001), with [5-720] along [130], in 143.3 Å² and 212 atoms; the film is strained by +1.0% and −2.2% in the plane and +0.3% along its normal", "values": {"work_of_separation_J_per_m2": 2.2, "shortest_distance_across_A": 2.55, "contact_potential_eV": -0.52}, "standard_errors": {}, "definitions": {"work_of_separation_J_per_m2": "The energy to part the interface into two relaxed slabs, with the film still strained.", "shortest_distance_across_A": "The shortest distance between an atom of the substrate and one of the film.", "contact_potential_eV": "The film's work function less the substrate's, on the bare faces that join."}, "search": ["the learned potential PET-MAD, with D3's dispersion, relaxed 32 placings, and has a work of separation of 2.37 J/m² for this one", "ZrSiSe ends, before relaxing and in one cell of its face, in Se, Zr at 1.0 Å", "Zr ends, before relaxing and in one cell of its face, in Zr, Zr at 2.6 Å"], "other_endings": [], "bonding": "shortest distance across 2.55 Å (Zr–Se, the film's atom first); contacts within 1.17 times their covalent radii and 0.7 Å of both atoms' shortest: Zr–Se 18.8 per nm² at 2.55–3.28 Å, Zr–Zr 0.7 per nm² at 3.50 Å", "structure": {"cell_A": [[3.61, 10.829, 0.0], [-10.829, 7.219, 0.0], [0.0, 0.0, 40.96]], "symbols": "Se Zr Si Si Zr Se Se Zr Si Si Zr Se Se Zr Si Si Zr Se Se Zr Si Si Zr Se Se Zr Si Si Zr Se Se Zr Si Si Zr Se Se Zr Si Si Zr Se Se Zr Si Si Zr Se Se Zr Si Si Zr Se Se Zr Si Si Zr Se Se Zr Si Si Zr Se Se Zr Si Si Zr Se Se Zr Si Si Zr Se Se Zr Si Si Zr Se Se Zr Si Si Zr Se Se Zr Si Si Zr Se Se Zr Si Si Zr Se Se Zr Si Si Zr Se Se Zr Si Si Zr Se Se Zr Si Si Zr Se Se Zr Si Si Zr Se Se Zr Si Si Zr Se Zr Zr Zr Zr Zr Zr Zr Zr Zr Zr Zr Zr Zr Zr Zr Zr Zr Zr Zr Zr Zr Zr Zr Zr Zr Zr Zr Zr Zr Zr Zr Zr Zr Zr Zr Zr Zr Zr Zr Zr Zr Zr Zr Zr Zr Zr Zr Zr Zr Zr Zr Zr Zr Zr Zr Zr Zr Zr Zr Zr Zr Zr Zr Zr Zr Zr Zr Zr Zr Zr Zr Zr Zr Zr Zr Zr Zr Zr Zr Zr", "substrate_atoms": 132, "positions_from_the_learned_potential_A": [[-5.42, 7.22, 6.75], [-7.22, 9.03, 7.88], [-7.22, 7.22, 10.03], [-5.42, 9.02, 10.03], [-5.41, 7.22, 12.18], [-7.22, 9.02, 13.21], [-5.41, 7.22, 15.38], [-7.22, 9.02, 16.41], [-7.22, 7.23, 18.56], [-5.41, 9.04, 18.54], [-5.38, 7.25, 20.66], [-7.15, 9.01, 21.84], [-5.42, 10.83, 6.75], [-7.22, 12.63, 7.88], [-7.22, 10.83, 10.03], [-5.42, 12.63, 10.03], [-5.41, 10.83, 12.18], [-7.22, 12.63, 13.21], [-5.41, 10.83, 15.38], [-7.22, 12.63, 16.41], [-7.22, 10.83, 18.56], [-5.41, 12.65, 18.56], [-5.4, 10.87, 20.66], [-7.2, 12.62, 21.8], [-5.42, 14.44, 6.75], [-7.22, 16.24, 7.88], [-7.22, 14.44, 10.03], [-5.42, 16.24, 10.03], [-5.41, 14.44, 12.18], [-7.22, 16.24, 13.21], [-5.41, 14.44, 15.38], [-7.22, 16.24, 16.41], [-7.22, 14.44, 18.56], [-5.42, 16.26, 18.57], [-5.42, 14.49, 20.69], [-7.27, 16.27, 21.83], [-1.81, 3.61, 6.75], [-3.61, 5.42, 7.88], [-3.61, 3.61, 10.03], [-1.81, 5.41, 10.03], [-1.8, 3.61, 12.18], [-3.61, 5.41, 13.21], [-1.8, 3.61, 15.38], [-3.61, 5.41, 16.41], [-3.61, 3.6, 18.53], [-1.8, 5.4, 18.53], [-1.83, 3.57, 20.64], [-3.59, 5.41, 21.54], [-1.81, 7.22, 6.75], [-3.61, 9.03, 7.88], [-3.61, 7.22, 10.03], [-1.81, 9.02, 10.03], [-1.8, 7.22, 12.18], [-3.61, 9.02, 13.21], [-1.8, 7.22, 15.38], [-3.61, 9.02, 16.41], [-3.61, 7.23, 18.53], [-1.8, 9.02, 18.54], [-1.82, 7.22, 20.64], [-3.59, 9.13, 21.71], [-1.81, 10.83, 6.75], [-3.61, 12.63, 7.88], [-3.61, 10.83, 10.03], [-1.81, 12.63, 10.03], [-1.8, 10.83, 12.18], [-3.61, 12.63, 13.21], [-1.8, 10.83, 15.38], [-3.61, 12.63, 16.41], [-3.61, 10.84, 18.55], [-1.81, 12.63, 18.54], [-1.8, 10.83, 20.65], [-3.59, 12.77, 21.82], [-5.42, 3.61, 6.75], [-7.22, 5.42, 7.88], [-3.61, 14.44, 10.03], [-5.42, 5.41, 10.03], [-5.41, 3.61, 12.18], [-7.22, 5.41, 13.21], [-5.41, 3.61, 15.38], [-7.22, 5.41, 16.41], [-3.61, 14.45, 18.56], [-5.42, 5.42, 18.54], [-5.39, 3.61, 20.65], [-7.16, 5.47, 21.83], [-9.03, 7.22, 6.75], [-0.0, 1.81, 7.88], [3.61, 10.83, 10.03], [-9.03, 9.02, 10.03], [-9.02, 7.22, 12.18], [-0.0, 1.8, 13.21], [-9.02, 7.22, 15.38], [-0.0, 1.8, 16.41], [3.61, 10.83, 18.56], [-9.02, 9.02, 18.57], [-9.03, 7.24, 20.72], [-0.08, 1.83, 21.84], [-9.03, 10.83, 6.75], [-0.0, 5.42, 7.88], [-0.0, 3.61, 10.03], [1.8, 5.41, 10.03], [-9.02, 10.83, 12.18], [-0.0, 5.41, 13.21], [-9.02, 10.83, 15.38], [-0.0, 5.41, 16.41], [0.0, 3.6, 18.56], [-9.03, 12.62, 18.57], [-9.02, 10.81, 20.71], [-0.07, 5.34, 21.85], [1.8, 7.22, 6.75], [-0.0, 9.03, 7.88], [-0.0, 7.22, 10.03], [1.8, 9.02, 10.03], [1.8, 7.22, 12.18], [-0.0, 9.02, 13.21], [1.8, 7.22, 15.38], [-0.0, 9.02, 16.41], [-0.0, 7.21, 18.55], [1.8, 9.0, 18.55], [1.8, 7.17, 20.68], [-0.02, 8.86, 21.84], [1.8, 10.83, 6.75], [-0.0, 12.63, 7.88], [-0.0, 10.83, 10.03], [-1.81, 1.8, 10.03], [1.8, 10.83, 12.18], [-0.0, 12.63, 13.21], [1.8, 10.83, 15.38], [-0.0, 12.63, 16.41], [-0.0, 10.81, 18.54], [-1.81, 1.78, 18.54], [1.78, 10.78, 20.66], [-0.0, 12.52, 21.75], [-5.95, 13.54, 34.21], [-4.11, 13.38, 31.77], [-5.92, 13.54, 29.16], [-4.13, 13.32, 26.58], [-5.8, 13.34, 24.02], [2.17, 8.12, 34.21], [-6.82, 15.18, 31.77], [2.2, 8.13, 29.16], [-6.85, 15.15, 26.51], [2.07, 8.25, 24.03], [-5.72, 16.7, 34.21], [-7.49, 5.71, 31.77], [-5.7, 16.7, 29.16], [-7.5, 5.62, 26.57], [-5.57, 16.48, 23.96], [-0.53, 9.93, 34.21], [1.3, 9.77, 31.77], [-0.51, 9.93, 29.16], [1.29, 9.81, 26.6], [-0.34, 10.32, 24.05], [2.4, 11.28, 34.21], [-10.2, 7.51, 31.77], [2.42, 11.29, 29.16], [-10.14, 7.46, 26.53], [2.66, 11.21, 24.02], [-9.1, 9.03, 34.21], [-7.27, 8.86, 31.77], [-9.08, 9.03, 29.16], [-7.27, 8.82, 26.59], [-9.04, 9.03, 23.97], [-3.24, 11.73, 34.21], [-1.4, 11.57, 31.77], [-3.22, 11.74, 29.16], [-1.43, 11.66, 26.62], [-3.24, 11.4, 24.08], [-0.31, 13.09, 34.21], [-2.08, 2.1, 31.77], [-0.28, 13.09, 29.16], [-2.01, 2.09, 26.56], [-3.8, 2.54, 24.22], [-0.98, 3.61, 34.21], [0.85, 3.45, 31.77], [-0.96, 3.62, 29.16], [0.89, 3.44, 26.53], [-0.8, 3.64, 23.99], [-8.88, 12.18, 34.21], [-7.04, 12.02, 31.77], [-8.86, 12.19, 29.16], [-7.1, 12.03, 26.58], [-8.91, 12.39, 23.96], [-3.01, 14.89, 34.21], [-4.79, 3.9, 31.77], [-2.99, 14.9, 29.16], [-4.81, 3.96, 26.69], [-2.99, 14.64, 24.0], [-3.69, 5.42, 34.21], [-1.85, 5.25, 31.77], [-3.67, 5.42, 29.16], [-1.86, 5.29, 26.49], [-3.79, 5.46, 24.1], [-0.76, 6.77, 34.21], [1.08, 6.61, 31.77], [-0.73, 6.77, 29.16], [1.03, 6.62, 26.58], [-0.71, 7.0, 23.98], [-6.4, 7.22, 34.21], [-4.56, 7.06, 31.77], [-6.37, 7.23, 29.16], [-4.61, 7.04, 26.7], [-6.5, 7.15, 24.01], [-3.46, 8.58, 34.21], [-1.63, 8.41, 31.77], [-3.44, 8.58, 29.16], [-1.61, 8.53, 26.52], [-3.61, 8.38, 24.22], [-6.17, 10.38, 34.21], [-4.34, 10.22, 31.77], [-6.15, 10.38, 29.16], [-4.39, 10.21, 26.65], [-6.26, 10.35, 24.1]], "relaxed_positions_A": [[-5.42, 7.22, 6.75], [-7.22, 9.03, 7.88], [-7.22, 7.22, 10.03], [-5.42, 9.02, 10.03], [-5.41, 7.22, 12.18], [-7.22, 9.02, 13.21], [-5.41, 7.22, 15.38], [-7.22, 9.02, 16.41], [-7.22, 7.23, 18.58], [-5.41, 9.05, 18.57], [-5.37, 7.26, 20.68], [-7.15, 9.03, 21.87], [-5.42, 10.83, 6.75], [-7.22, 12.63, 7.88], [-7.22, 10.83, 10.03], [-5.42, 12.63, 10.03], [-5.41, 10.83, 12.18], [-7.22, 12.63, 13.21], [-5.41, 10.83, 15.38], [-7.22, 12.63, 16.41], [-7.21, 10.83, 18.58], [-5.41, 12.66, 18.58], [-5.39, 10.89, 20.69], [-7.2, 12.65, 21.83], [-5.42, 14.44, 6.75], [-7.22, 16.24, 7.88], [-7.22, 14.44, 10.03], [-5.42, 16.24, 10.03], [-5.41, 14.44, 12.18], [-7.22, 16.24, 13.21], [-5.41, 14.44, 15.38], [-7.22, 16.24, 16.41], [-7.22, 14.44, 18.58], [-5.41, 16.27, 18.59], [-5.41, 14.5, 20.71], [-7.28, 16.27, 21.85], [-1.81, 3.61, 6.75], [-3.61, 5.42, 7.88], [-3.61, 3.61, 10.03], [-1.81, 5.41, 10.03], [-1.8, 3.61, 12.18], [-3.61, 5.41, 13.21], [-1.8, 3.61, 15.38], [-3.61, 5.41, 16.41], [-3.62, 3.59, 18.53], [-1.8, 5.4, 18.55], [-1.85, 3.57, 20.65], [-3.6, 5.41, 21.56], [-1.81, 7.22, 6.75], [-3.61, 9.03, 7.88], [-3.61, 7.22, 10.03], [-1.81, 9.02, 10.03], [-1.8, 7.22, 12.18], [-3.61, 9.02, 13.21], [-1.8, 7.22, 15.38], [-3.61, 9.02, 16.41], [-3.61, 7.24, 18.54], [-1.8, 9.03, 18.56], [-1.83, 7.21, 20.65], [-3.58, 9.13, 21.73], [-1.81, 10.83, 6.75], [-3.61, 12.63, 7.88], [-3.61, 10.83, 10.03], [-1.81, 12.63, 10.03], [-1.8, 10.83, 12.18], [-3.61, 12.63, 13.21], [-1.8, 10.83, 15.38], [-3.61, 12.63, 16.41], [-3.61, 10.85, 18.56], [-1.81, 12.64, 18.56], [-1.8, 10.84, 20.67], [-3.57, 12.78, 21.85], [-5.42, 3.61, 6.75], [-7.22, 5.42, 7.88], [-3.61, 14.44, 10.03], [-5.42, 5.41, 10.03], [-5.41, 3.61, 12.18], [-7.22, 5.41, 13.21], [-5.41, 3.61, 15.38], [-7.22, 5.41, 16.41], [-3.61, 14.46, 18.57], [-5.42, 5.43, 18.56], [-5.38, 3.61, 20.67], [-7.15, 5.49, 21.87], [-9.03, 7.22, 6.75], [-0.0, 1.81, 7.88], [3.61, 10.83, 10.03], [-9.03, 9.02, 10.03], [-9.02, 7.22, 12.18], [0.0, 1.8, 13.21], [-9.02, 7.22, 15.38], [0.0, 1.8, 16.41], [3.61, 10.83, 18.58], [-9.02, 9.02, 18.59], [-9.03, 7.25, 20.74], [-0.09, 1.82, 21.86], [-9.03, 10.83, 6.75], [-0.0, 5.42, 7.88], [-0.0, 3.61, 10.03], [1.8, 5.41, 10.03], [-9.02, 10.83, 12.18], [0.0, 5.41, 13.21], [-9.02, 10.83, 15.38], [0.0, 5.41, 16.41], [0.0, 3.6, 18.57], [-9.02, 12.61, 18.58], [-9.02, 10.81, 20.74], [-0.07, 5.33, 21.86], [1.8, 7.22, 6.75], [-0.0, 9.03, 7.88], [-0.0, 7.22, 10.03], [1.8, 9.02, 10.03], [1.8, 7.22, 12.18], [0.0, 9.02, 13.21], [1.8, 7.22, 15.38], [0.0, 9.02, 16.41], [-0.0, 7.2, 18.57], [1.8, 9.0, 18.57], [1.79, 7.17, 20.7], [-0.03, 8.87, 21.86], [1.8, 10.83, 6.75], [-0.0, 12.63, 7.88], [-0.0, 10.83, 10.03], [-1.81, 1.8, 10.03], [1.8, 10.83, 12.18], [0.0, 12.63, 13.21], [1.8, 10.83, 15.38], [0.0, 12.63, 16.41], [-0.01, 10.81, 18.55], [-1.81, 1.78, 18.56], [1.77, 10.78, 20.67], [0.0, 12.53, 21.77], [-5.94, 13.52, 34.24], [-4.11, 13.35, 31.8], [-5.92, 13.52, 29.19], [-4.13, 13.32, 26.63], [-5.8, 13.29, 24.06], [2.18, 8.1, 34.24], [-6.81, 15.16, 31.8], [2.2, 8.1, 29.19], [-6.85, 15.12, 26.51], [2.1, 8.24, 24.03], [-5.72, 16.67, 34.24], [-7.49, 5.68, 31.8], [-5.69, 16.68, 29.19], [-7.5, 5.63, 26.61], [-5.59, 16.47, 23.98], [-0.53, 9.91, 34.24], [1.31, 9.74, 31.8], [-0.5, 9.91, 29.19], [1.34, 9.77, 26.63], [-0.35, 10.27, 24.12], [2.41, 11.26, 34.24], [-10.2, 7.49, 31.8], [2.43, 11.26, 29.19], [-10.11, 7.42, 26.55], [2.65, 11.21, 24.04], [-9.1, 9.0, 34.24], [-7.26, 8.84, 31.8], [-9.08, 9.01, 29.19], [-7.28, 8.81, 26.66], [-9.05, 9.02, 23.99], [-3.23, 11.71, 34.24], [-1.4, 11.55, 31.8], [-3.21, 11.71, 29.19], [-1.4, 11.64, 26.64], [-3.22, 11.46, 24.15], [-0.3, 13.06, 34.24], [-2.07, 2.07, 31.8], [-0.28, 13.07, 29.19], [-1.99, 2.08, 26.57], [-3.82, 2.53, 24.23], [-0.98, 3.59, 34.24], [0.86, 3.43, 31.8], [-0.95, 3.59, 29.19], [0.9, 3.41, 26.54], [-0.81, 3.64, 24.0], [-8.87, 12.16, 34.24], [-7.04, 12.0, 31.8], [-8.85, 12.17, 29.19], [-7.1, 12.0, 26.63], [-8.9, 12.34, 24.0], [-3.01, 14.87, 34.24], [-4.78, 3.88, 31.8], [-2.98, 14.87, 29.19], [-4.8, 3.95, 26.71], [-3.01, 14.68, 24.07], [-3.69, 5.39, 34.24], [-1.85, 5.23, 31.8], [-3.66, 5.4, 29.19], [-1.84, 5.28, 26.52], [-3.76, 5.47, 24.1], [-0.75, 6.75, 34.24], [1.08, 6.58, 31.8], [-0.73, 6.75, 29.19], [1.05, 6.59, 26.59], [-0.7, 6.96, 24.0], [-6.39, 7.2, 34.24], [-4.56, 7.04, 31.8], [-6.37, 7.2, 29.19], [-4.61, 7.05, 26.72], [-6.52, 7.15, 24.08], [-3.46, 8.55, 34.24], [-1.62, 8.39, 31.8], [-3.44, 8.56, 29.19], [-1.59, 8.49, 26.54], [-3.58, 8.38, 24.22], [-6.17, 10.36, 34.24], [-4.33, 10.19, 31.8], [-6.14, 10.36, 29.19], [-4.36, 10.21, 26.67], [-6.26, 10.3, 24.16]], "largest_force_eV_per_A": 0.024}, "notes_on_the_results": {"warnings": ["ZrSiSe has few states at its Fermi level, which its faces, strain or doping can therefore move, and it's calculated without spin–orbit coupling."]}, "run_times": ["structure search with the learned potential PET-MAD and D3 (212 atoms): 199 s on 16 vCPUs (AMD EPYC).", "r²SCAN+rVV10 relaxation of a slab in our DFT code, 3 runs (80 to 212 atoms): 79 to 659 s each on 16 vCPUs (Intel Xeon).", "r²SCAN+rVV10 single point of a slab in our DFT code (212 atoms): 338 s on 60 vCPUs (AMD EPYC).", "r²SCAN+rVV10 single point of a slab in our DFT code, 2 runs (80 to 132 atoms): 54 to 482 s each on 16 vCPUs (Intel Xeon)."]}